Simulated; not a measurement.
{"material": "amorphous Ta₀.₆Ti₀.₄O₁.₆₇N₀.₄₂ on GaN", "family": "amorphous insulators on GaN and silicon carbide", "design": {"channel": "GaN", "host": "Ta", "guest": "Ti", "share": 0.4, "nitrogen": 0.2}, "what": "one cell of amorphous Ta₀.₆Ti₀.₄O₁.₆₇N₀.₄₂", "formula": "Ta20Ti13N14O55", "method": "Quenched from the melt with the learned potential PET-MAD, which also gave the vibrations, and relaxed with its cell in r²SCAN (our DFT code). The gap with vibrations is from one snapshot, so its difference from the gap at rest is noisy. A gap is at Γ. It passes over one filled level for every 20 anions, and up to as many empty ones that are spread over fewer than ten atoms. The optical permittivity is from r²SCAN in VASP.", "check_against_measurements": {"summary": "Barriers for holes were compared with 18 photoemission values from three groups, mostly of simple oxides on GaN. A change of insulator within one group's values was 0.63 eV off, against 1.03 eV for predicting no change, but among the metal oxides alone it was hardly better than predicting no change. Barriers for electrons failed the same check (1.6 eV off, no better than no change), and oxynitrides, the interface's own dipole and the other properties are unchecked.", "properties": {"barrier for holes": {"bar": "missed, with an error in a change of 0.63 eV, where 0.5 was allowed and predicting no change gives 1.03", "least_change_taken_as_resolved": "0.65 eV"}}, "failed": {"barrier for electrons": "an error in a change of 1.63 eV, against a bar of 0.50 and 1.60 for predicting no change"}}, "known_limit": "Against 12 measured cases on GaN and SiC, ten of this method's conduction edges were within about 0.8 eV, as often high as low. MgO's was about 3 eV too low, and that of an oxide of Al and Ti 1.5 eV too high. So a change in the barrier for electrons between insulators was no better than predicting none.", "caveats": ["By our own rule, a cell is partly crystallised if its cations' strongest Bragg peak is over half a perfect crystal's. Glassy ones have 0.15 to 0.4 of it, and some lie between.", "The hybrid's gaps of these glasses can miss those of real films by about 2 eV either way. Silica's is 9.9 eV against a measured 8.9 (Afanas'ev and Stesmans, 2000), and MgO's barriers on GaN are 2.3 eV for holes and 0.1 for electrons, against a measured 1.2 and 2.8 (Supardan and colleagues, 2019)."], "quench_ps": 14.4, "partly_crystallised": false, "density_g_cm3": 6.3, "optical_permittivity_zz": 5.407, "gap_ev": {"r2scan": 2.834, "hse06": 3.758, "dielectric_dependent_pbe0": 3.976, "dielectric_dependent_pbe0_with_vibrations": 4.131}, "cations": {"Ta": {"anions_around": 5.85, "median_bond_angstrom": 1.98}, "Ti": {"anions_around": 5.385, "median_bond_angstrom": 1.94}}, "largest_force_left_ev_angstrom": 0.056, "structure_from_learned_potential": {"lattice_angstrom": [[11.291, 0.0, 0.0], [0.0, 11.291, 0.0], [0.0, 0.0, 11.291]], "sites_fractional": [["Ta", 0.3503, 0.3574, 0.69], ["O", 0.5278, 0.0059, 0.1204], ["Ti", 0.9685, 0.2609, 0.2773], ["O", 0.6498, 0.2667, 0.8022], ["Ti", 0.1743, 0.5668, 0.9007], ["O", 0.6374, 0.5363, 0.2242], ["N", 0.9931, 0.3113, 0.4352], ["Ta", 0.1575, 0.5423, 0.6351], ["O", 0.4939, 0.6641, 0.0929], ["O", 0.4255, 0.9006, 0.299], ["N", 0.2392, 0.4765, 0.7779], ["Ta", 0.9043, 0.9689, 0.9103], ["O", 0.3045, 0.5696, 0.0338], ["N", 0.868, 0.1434, 0.9014], ["O", 0.9214, 0.8533, 0.3221], ["Ta", 0.7164, 0.6319, 0.6036], ["Ti", 0.2576, 0.2425, 0.1375], ["Ta", 0.1785, 0.301, 0.4317], ["Ta", 0.1512, 0.948, 0.0328], ["Ta", 0.0314, 0.9662, 0.3647], ["O", 0.6718, 0.7217, 0.9575], ["O", 0.8482, 0.4114, 0.2925], ["O", 0.1506, 0.4799, 0.4483], ["O", 0.2906, 0.0681, 0.1542], ["O", 0.0459, 0.0755, 0.9927], ["O", 0.1667, 0.2683, 0.0107], ["N", 0.2562, 0.7232, 0.8676], ["O", 0.524, 0.1393, 0.3442], ["O", 0.5204, 0.4303, 0.0489], ["Ta", 0.9708, 0.4798, 0.4212], ["N", 0.2736, 0.8302, 0.1099], ["O", 0.8332, 0.7516, 0.5747], ["Ti", 0.6188, 0.8332, 0.8486], ["Ta", 0.6872, 0.3171, 0.6359], ["O", 0.3234, 0.187, 0.7057], ["O", 0.3331, 0.3763, 0.1847], ["O", 0.0657, 0.8546, 0.928], ["Ta", 0.6704, 0.6723, 0.1178], ["Ta", 0.0015, 0.2528, 0.9621], ["O", 0.5371, 0.9071, 0.7215], ["Ta", 0.6886, 0.4696, 0.3706], ["O", 0.993, 0.4869, 0.6047], ["N", 0.6834, 0.3221, 0.4617], ["Ta", 0.2755, 0.8489, 0.5399], ["O", 0.9759, 0.9751, 0.5221], ["O", 0.3338, 0.5083, 0.5745], ["N", 0.7308, 0.955, 0.8858], ["O", 0.5194, 0.0906, 0.8764], ["Ti", 0.9977, 0.315, 0.6858], ["Ti", 0.1397, 0.7833, 0.7651], ["O", 0.1607, 0.1313, 0.4886], ["O", 0.6108, 0.9245, 0.4417], ["N", 0.1831, 0.7104, 0.6091], ["O", 0.0203, 0.5545, 0.2754], ["O", 0.061, 0.5353, 0.0243], ["Ti", 0.9524, 0.5085, 0.1356], ["O", 0.3808, 0.5924, 0.2945], ["O", 0.4045, 0.2124, 0.0314], ["O", 0.43, 0.3605, 0.8336], ["Ti", 0.2796, 0.9252, 0.2512], ["Ta", 0.4234, 0.0416, 0.9977], ["N", 0.6024, 0.5987, 0.4797], ["N", 0.1986, 0.9315, 0.6807], ["O", 0.845, 0.2662, 0.6499], ["O", 0.8183, 0.5524, 0.4608], ["O", 0.7353, 0.0335, 0.2463], ["O", 0.954, 0.1047, 0.3013], ["O", 0.2716, 0.0053, 0.9286], ["Ti", 0.52, 0.3067, 0.9579], ["O", 0.1681, 0.3334, 0.6197], ["Ta", 0.363, 0.7388, 0.0033], ["Ta", 0.1915, 0.0988, 0.6513], ["O", 0.3951, 0.7321, 0.5001], ["Ta", 0.5752, 0.9908, 0.2859], ["N", 0.191, 0.893, 0.3988], ["Ta", 0.6975, 0.1336, 0.896], ["O", 0.0673, 0.6278, 0.7836], ["O", 0.4721, 0.8581, 0.9416], ["O", 0.7251, 0.4777, 0.6725], ["Ti", 0.4102, 0.5114, 0.1482], ["O", 0.6527, 0.2144, 0.0288], ["O", 0.8836, 0.9019, 0.0633], ["Ti", 0.8115, 0.8991, 0.2067], ["O", 0.3929, 0.9788, 0.5462], ["O", 0.1016, 0.9551, 0.1975], ["O", 0.0595, 0.1556, 0.7282], ["N", 0.994, 0.3606, 0.8372], ["O", 0.6503, 0.7146, 0.7272], ["O", 0.5757, 0.1615, 0.586], ["N", 0.6763, 0.8097, 0.2114], ["Ta", 0.5603, 0.9945, 0.585], ["O", 0.8296, 0.6073, 0.1083], ["O", 0.9451, 0.3265, 0.1051], ["Ta", 0.4321, 0.5774, 0.4504], ["O", 0.9416, 0.8952, 0.7587], ["O", 0.3439, 0.2862, 0.4637], ["N", 0.1409, 0.26, 0.2667], ["Ti", 0.8645, 0.9043, 0.6155], ["O", 0.7362, 0.9907, 0.6291], ["O", 0.5051, 0.3636, 0.6147], ["Ti", 0.5136, 0.2703, 0.4489], ["O", 0.5086, 0.4202, 0.373]]}, "structure_after_r2scan": {"lattice_angstrom": [[11.406, 0.139, 0.222], [0.139, 11.17, -0.19], [0.222, -0.19, 11.01]], "sites_fractional": [["Ta", 0.3473, 0.3635, 0.6833], ["O", 0.5056, 0.9869, 0.112], ["Ti", 0.9718, 0.2608, 0.2803], ["O", 0.6399, 0.2641, 0.7943], ["Ti", 0.1784, 0.5767, 0.9103], ["O", 0.6454, 0.5347, 0.219], ["N", 0.9924, 0.3226, 0.4409], ["Ta", 0.1534, 0.5512, 0.6414], ["O", 0.5067, 0.649, 0.0745], ["O", 0.4154, 0.9257, 0.3292], ["N", 0.2391, 0.4834, 0.7793], ["Ta", 0.9225, 0.9594, 0.9224], ["O", 0.3116, 0.5677, 0.0309], ["N", 0.8634, 0.135, 0.9075], ["O", 0.9127, 0.8511, 0.3275], ["Ta", 0.6978, 0.6526, 0.6111], ["Ti", 0.2547, 0.239, 0.1201], ["Ta", 0.1748, 0.3086, 0.4323], ["Ta", 0.1667, 0.9543, 0.0465], ["Ta", 0.0149, 0.9635, 0.385], ["O", 0.6931, 0.7329, 0.9535], ["O", 0.8543, 0.4195, 0.2957], ["O", 0.1466, 0.4886, 0.4505], ["O", 0.269, 0.0756, 0.1672], ["O", 0.0466, 0.0718, 0.0015], ["O", 0.1619, 0.2692, 0.9957], ["N", 0.257, 0.7322, 0.8767], ["O", 0.518, 0.1543, 0.3211], ["O", 0.5386, 0.4048, 0.0472], ["Ta", 0.9665, 0.4934, 0.4277], ["N", 0.2842, 0.8308, 0.1242], ["O", 0.8434, 0.7376, 0.6243], ["Ti", 0.6256, 0.8146, 0.835], ["Ta", 0.6838, 0.3345, 0.634], ["O", 0.319, 0.1927, 0.7065], ["O", 0.337, 0.3672, 0.1694], ["O", 0.073, 0.8549, 0.949], ["Ta", 0.673, 0.6718, 0.1128], ["Ta", 0.9987, 0.251, 0.9496], ["O", 0.66, 0.8459, 0.6458], ["Ta", 0.6901, 0.4758, 0.3705], ["O", 0.9878, 0.5033, 0.6141], ["N", 0.6846, 0.3245, 0.4572], ["Ta", 0.2743, 0.8543, 0.5471], ["O", 0.942, 0.9629, 0.5421], ["O", 0.3282, 0.5147, 0.5719], ["N", 0.7655, 0.9292, 0.8463], ["O", 0.5444, 0.0069, 0.7962], ["Ti", 0.9842, 0.3388, 0.6937], ["Ti", 0.1341, 0.7958, 0.7736], ["O", 0.1506, 0.1411, 0.4996], ["O", 0.6198, 0.9562, 0.4377], ["N", 0.1876, 0.7201, 0.6153], ["O", 0.0157, 0.5671, 0.2809], ["O", 0.0687, 0.5358, 0.0321], ["Ti", 0.9529, 0.5083, 0.1403], ["O", 0.3852, 0.5864, 0.284], ["O", 0.3986, 0.1936, 0.9963], ["O", 0.4245, 0.3651, 0.8314], ["Ti", 0.2742, 0.9354, 0.2658], ["Ta", 0.46, 0.0299, 0.9593], ["N", 0.5981, 0.6086, 0.4763], ["N", 0.1962, 0.9485, 0.6898], ["O", 0.8416, 0.2805, 0.6547], ["O", 0.81, 0.5652, 0.4673], ["O", 0.7247, 0.0382, 0.2313], ["O", 0.9507, 0.1056, 0.3205], ["O", 0.2955, 0.9984, 0.9384], ["Ti", 0.5206, 0.2935, 0.9346], ["O", 0.1595, 0.3453, 0.6257], ["Ta", 0.3668, 0.7335, 0.0049], ["Ta", 0.1812, 0.1163, 0.665], ["O", 0.3882, 0.733, 0.4863], ["Ta", 0.5651, 0.995, 0.2774], ["N", 0.1812, 0.903, 0.4152], ["Ta", 0.7182, 0.1037, 0.8331], ["O", 0.0715, 0.6384, 0.7925], ["O", 0.4809, 0.8403, 0.926], ["O", 0.7174, 0.4921, 0.6743], ["Ti", 0.4207, 0.4995, 0.1386], ["O", 0.6065, 0.137, 0.9701], ["O", 0.8704, 0.8891, 0.0645], ["Ti", 0.8026, 0.8974, 0.2152], ["O", 0.4155, 0.949, 0.5876], ["O", 0.0984, 0.9491, 0.2091], ["O", 0.056, 0.1804, 0.763], ["N", 0.9648, 0.3801, 0.8505], ["O", 0.595, 0.6732, 0.7517], ["O", 0.5567, 0.1635, 0.5711], ["N", 0.6659, 0.8101, 0.2169], ["Ta", 0.5699, 0.9973, 0.5979], ["O", 0.8336, 0.6087, 0.1068], ["O", 0.9495, 0.3238, 0.1079], ["Ta", 0.4315, 0.576, 0.4452], ["O", 0.9734, 0.8874, 0.7635], ["O", 0.3405, 0.293, 0.4749], ["N", 0.1397, 0.2672, 0.2643], ["Ti", 0.8389, 0.8998, 0.6614], ["O", 0.7378, 0.0557, 0.6586], ["O", 0.5057, 0.378, 0.6129], ["Ti", 0.5133, 0.2718, 0.4441], ["O", 0.5142, 0.4221, 0.3671]]}, "run_times": ["r²SCAN and HSE06 on the channel's crystal in our DFT code (4 atoms): 11 s on 16 vCPUs (Intel Xeon).", "melt, quench and vibrations of the glass with PET-MAD, 6 runs (102 atoms): 1,870 to 2,064 s each on 4 vCPUs (AMD EPYC).", "r²SCAN relaxation of the glass in our DFT code, 6 runs (102 atoms): 342 to 1,065 s each on 16 vCPUs (Intel Xeon).", "levels of the glass in our DFT code, once with HSE06 and twice with dielectric-dependent PBE0, 6 runs (102 atoms): 423 to 748 s each on 16 vCPUs (Intel Xeon).", "melt and quench of the insulator on the channel with PET-MAD, 10 runs (284 atoms): 1,243 to 2,596 s each on 16 vCPUs (AMD EPYC).", "r²SCAN relaxation of the stack in our DFT code, 10 runs (374 atoms): 586 to 868 s each on 16 vCPUs (Intel Xeon)."]}